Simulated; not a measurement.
{"formula": "Ag2BeSnTe4", "space_group": "I-42m", "property": "shifts of the vibrations at Γ with pressure", "method": {"name": "harmonic modes at Γ, from force constants by displacements in r²SCAN+rVV10, in cells with 2% less and more volume, with the shape and atoms relaxed", "program": "The DFT code, with our own scripts for the modes and their slopes", "known_error": "In our only test on a metal, Sb, the slope was nearly twice the measured one, while in 14 insulators without moments, half of 62 measured slopes, all under 10 cm⁻¹ per GPa, were met within 0.4."}, "notes": ["A Grüneisen parameter is −d ln ν/d ln V, and a slope is that times the frequency over the bulk modulus, both at zero pressure and 0 K.", "Under 50 cm⁻¹ neither a Grüneisen parameter nor a slope counts as a value, since a small error in the forces can change them much.", "In our tests, two codes' Grüneisen parameters differed by up to 0.15 for lines above 170 cm⁻¹, and mostly by up to 0.4 for those from 90 to 150, and none under 90 was compared. For a line near 90 cm⁻¹ that pressure softens fast, they were −5.9 and −4.4.", "In our tests on 20 non-magnetic metals in r²SCAN, 1.5 times the k-points along each axis changed the highest line's Grüneisen parameter by 3% or less in 18, and by 10 and 14% in the other two.", "The k-points can move a metal's low modes far: in our tests a denser mesh raised one by half in one metal, and made a large imaginary one real in another.", "The values leave out spin–orbit coupling.", "The remaining notes are on the crystal's structure and ground state.", "r²SCAN+rVV10 puts Cu's and Ag's filled d levels too high, so such a compound's gap is typically 0.6 to 1.1 eV too narrow, and can close."], "caution": "Some of these results are doubtful; see the notes after them.", "structure": {"cell": {"a": 6.051, "c": 13.025}, "sites": [["Ag", "4d", 0, 0.5, 0.25], ["Be", "2a", 0, 0, 0], ["Sn", "2b", 0, 0, 0.5], ["Te", "8i", 0.226, 0.226, 0.1182]], "relaxed_in": "r²SCAN+rVV10", "starting_structure": "a calculated one, made by putting other elements into a structure from the Materials Project or the Crystallography Open Database and relaxing it with the learned potential PET-OMat"}, "values": {"highest_mode_slope_cm-1_per_GPa": 17.3, "highest_mode_gruneisen_parameter": 1.85, "least_gruneisen_parameter_of_modes_from_50_cm-1": -0.5, "modes": [{"frequency_cm-1": 35, "symmetry": "E", "allowed_in": "Raman and infrared", "gruneisen_parameter": null, "slope_cm-1_per_GPa": null, "kinetic_energy_and_motion": "Te 47%, Ag 32%, Sn 20%"}, {"frequency_cm-1": 40, "symmetry": "B1", "allowed_in": "Raman", "gruneisen_parameter": null, "slope_cm-1_per_GPa": null, "kinetic_energy_and_motion": "Ag 65%, Te 35%"}, {"frequency_cm-1": 60, "symmetry": "E", "allowed_in": "Raman and infrared", "gruneisen_parameter": -0.1, "slope_cm-1_per_GPa": -0.1, "kinetic_energy_and_motion": "Ag 63%, Te 34%"}, {"frequency_cm-1": 70, "symmetry": "B2", "allowed_in": "Raman and infrared", "gruneisen_parameter": -0.5, "slope_cm-1_per_GPa": -0.7, "kinetic_energy_and_motion": "Te 62%, Sn 31%"}, {"frequency_cm-1": 121, "symmetry": "A1", "allowed_in": "Raman", "gruneisen_parameter": 1.6, "slope_cm-1_per_GPa": 3.9, "kinetic_energy_and_motion": "Te 100%"}, {"frequency_cm-1": 123, "symmetry": "A2", "allowed_in": "neither Raman nor infrared", "gruneisen_parameter": 1.6, "slope_cm-1_per_GPa": 3.9, "kinetic_energy_and_motion": "Te 100%"}, {"frequency_cm-1": 125, "symmetry": "B2", "allowed_in": "Raman and infrared", "gruneisen_parameter": 2.3, "slope_cm-1_per_GPa": 6.0, "kinetic_energy_and_motion": "Ag 71%, Te 28%"}, {"frequency_cm-1": 125, "symmetry": "E", "allowed_in": "Raman and infrared", "gruneisen_parameter": 1.9, "slope_cm-1_per_GPa": 4.9, "kinetic_energy_and_motion": "Te 53%, Ag 42%"}, {"frequency_cm-1": 135, "symmetry": "E", "allowed_in": "Raman and infrared", "gruneisen_parameter": 2.0, "slope_cm-1_per_GPa": 5.6, "kinetic_energy_and_motion": "Te 62%, Ag 38%"}, {"frequency_cm-1": 141, "symmetry": "A1", "allowed_in": "Raman", "gruneisen_parameter": 1.5, "slope_cm-1_per_GPa": 4.4, "kinetic_energy_and_motion": "Te 100%"}, {"frequency_cm-1": 164, "symmetry": "B1", "allowed_in": "Raman", "gruneisen_parameter": 1.9, "slope_cm-1_per_GPa": 6.4, "kinetic_energy_and_motion": "Te 65%, Ag 35%"}, {"frequency_cm-1": 171, "symmetry": "E", "allowed_in": "Raman and infrared", "gruneisen_parameter": 1.4, "slope_cm-1_per_GPa": 5.0, "kinetic_energy_and_motion": "Sn 59%, Te 41%"}, {"frequency_cm-1": 173, "symmetry": "B2", "allowed_in": "Raman and infrared", "gruneisen_parameter": 1.45, "slope_cm-1_per_GPa": 5.2, "kinetic_energy_and_motion": "Sn 53%, Te 46%"}, {"frequency_cm-1": 372, "symmetry": "E", "allowed_in": "Raman and infrared", "gruneisen_parameter": 2.0, "slope_cm-1_per_GPa": 15.3, "kinetic_energy_and_motion": "Be 96%; stretches Be–Te"}, {"frequency_cm-1": 454, "symmetry": "B2", "allowed_in": "Raman and infrared", "gruneisen_parameter": 1.85, "slope_cm-1_per_GPa": 17.3, "kinetic_energy_and_motion": "Be 95%; stretches Be–Te"}], "bulk_modulus_GPa": 49, "percent_change_of_axes_for_1_percent_of_volume": {"a": 0.36, "c": 0.27}}, "ground_state": {"method": "r²SCAN+rVV10", "program": "dft", "energy_above_hull_meV_per_atom": 59, "magnetic_order": "none"}, "notes_on_the_results": {"notes": ["If it's really a metal, free electrons largely hide the infrared lines.", "A separate calculation of its harmonic spectrum, by frozen waves, found no imaginary mode at its own wavevectors."]}, "run_times": {"this_property": ["r²SCAN+rVV10 relaxation in a fixed cell, 5 runs (8 atoms, 392 k-points): from 6 s (1 step) to 31 s (3 steps) on 16 vCPUs, summing to 94 s.", "r²SCAN+rVV10 finite-difference Γ-point phonons with their ground state, 3 runs (8 atoms, 392 k-points): 2.7 to 3.0 min each on 16 vCPUs (AMD EPYC), summing to 8.5 min.", "Together these used 2.7 vCPU-hours."]}}